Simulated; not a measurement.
{"material": "amorphous Al₅₅Y₃₁Si₁₄ oxide", "family": "silicate glasses and oxynitrides", "design": {"base": "Al", "second": "Y", "second_percent": 31, "third": "Si", "third_percent": 14, "fourth": null, "fourth_percent": 0, "nitrogen": 0}, "nominal_atomic_percent": {"Al": 21.4, "O": 61.09, "Si": 5.45, "Y": 12.06}, "method": "The learned potential PET-MAD-S 1.6 cooled 6 melts of about 101 atoms (starting temperature 3400 to 3900 K) at 74 to 85 K/ps, with its pressure corrected to DFT's, to 45% of their starting temperature, and then to 300 K in a few ps. r²SCAN+rVV10 then relaxed each glass's atoms and volume at 0 K. Springs kept the hot anions from pairing. So fast a quench leaves more disorder than a real glass has, and the composition may really crystallise or unmix. VASP then calculated the cells in r²SCAN+rVV10 at one k-point, without spin. A cell counts as relaxed if no force is over 0.15 eV/Å. A learned potential proposes how the ions follow a strain or a field, and directions in which it slides are pinned. That can leave one cell's modulus a fifth too high. The moduli are Voigt's averages, an upper bound. Neighbours are counted within 1.32 times the cation's usual distance to its three nearest anions, and their means are over the cations. The mean bond length averages each kind of bond's median. The formation energy is from the elements' crystals and molecules, whose runs had their own cutoff and k-meshes, with no correction. The electrons' responses are plain r²SCAN's. The spectrum is of independent electrons on a finer mesh, with the empty bands raised by HSE06's shift. Tauc's line is fitted where α is 30,000 to 200,000 per cm, and no gap is given where it ends well below the cells' lowest transitions. The index is at 633 nm, from ε∞ in a finite field, with that spectrum's dispersion.", "check_against_measurements": {"summary": "Against measurements on dense films and bulk glasses of oxides and oxynitrides, this method's mean error, and its root-mean-square error in a change, were: density 1% low and 5% (45 cases); Young's modulus 18% low and 21% (29 cases); index 1% high and 3% (34 cases); dielectric constant κ 3% low and 37% (76 cases); Tauc gap 13% low and 23% (31 cases, and 1 with no value). Over amorphous materials of all sorts, they were 1% high and 2% for 50 bond lengths, and 1% high and 13% for 53 coordination numbers. No formation energy or thermal conductivity was compared.", "properties": {"density": {"bar": "met", "least_change_taken_as_resolved": "12%"}, "Young's modulus": {"bar": "missed, with an error in a change of 21% (23% among films), against a bar of 11% and 64% for predicting no change", "least_change_taken_as_resolved": "26%"}, "refractive index": {"bar": "missed, with an error in a change of 4.1% among films, against a bar of 3.5% and 19% for predicting no change", "least_change_taken_as_resolved": "7%"}, "dielectric constant κ": {"bar": "missed, with an error in a change of 37% (45% among films), against a bar of 15% and 90% for predicting no change", "least_change_taken_as_resolved": "45%"}, "Tauc gap": {"bar": "missed, with an error in a change of 23%, against a bar of 9% and 39% for predicting no change", "least_change_taken_as_resolved": "26%"}, "mean bond length": {"bar": "missed, with an error in a change of 2.7% among films, against a bar of 2% and 22% for predicting no change", "least_change_taken_as_resolved": "4%"}, "mean coordination number": {"bar": "missed, with an error in a change of 13% (15% among films), against a bar of 10% and 69% for predicting no change", "least_change_taken_as_resolved": "17%"}}}, "density_g_per_cm3": {"mean": 3.751, "standard_error": 0.017, "cells": 6}, "youngs_modulus_gpa": {"mean": 115.781, "standard_error": 4.927, "cells": 6}, "refractive_index": {"mean": 1.751, "standard_error": 0.004, "cells": 4}, "static_dielectric_constant": {"mean": 10.901, "standard_error": 0.466, "cells": 4}, "tauc_gap_ev": {"mean": 5.994, "standard_error": 0.065, "cells": 4}, "mean_coordination": {"mean": 4.996, "standard_error": 0.03, "cells": 6}, "mean_bond_length_angstrom": {"mean": 1.981, "standard_error": 0.003, "cells": 6}, "formation_energy_ev_per_atom": {"mean": -3.4, "standard_error": 0.004, "cells": 6}, "reuss_lower_bound_on_youngs_modulus_gpa": 105.816, "neighbours": {"Al": {"O": {"number": 4.372, "median_distance_angstrom": 1.788}}, "O": {"Al": {"number": 1.528, "median_distance_angstrom": 1.788}, "Si": {"number": 0.363, "median_distance_angstrom": 1.632}, "Y": {"number": 1.29, "median_distance_angstrom": 2.307}}, "Si": {"O": {"number": 4.061, "median_distance_angstrom": 1.632}}, "Y": {"O": {"number": 6.521, "median_distance_angstrom": 2.307}}}, "spectrum": {"note": "Near and below the gap it includes the defect states that so fast a quench leaves.", "photon_energy_ev": [5.0, 5.5, 6.0, 6.5, 7.0, 7.5, 8.0, 8.5, 9.0], "epsilon_2": [0.0, 0.006, 0.04, 0.147, 0.383, 0.832, 1.467, 2.18, 2.727]}, "notes_on_the_results": {"remarks": ["HSE06's highest filled and lowest empty levels at Γ, which may be a defect's, lie 5.46, 5.31, 5.39, 5.66 eV apart in the cells. It puts the six levels on each side of the gap 1.16 eV further apart, on average, than r²SCAN does.", "Tauc's line is fitted to the cells' mean r²SCAN spectrum of independent electrons, raised by that much, where α is 30,000 to 200,000 cm⁻¹. α first reaches 10,000 cm⁻¹ at 6.10 eV and 100,000 cm⁻¹ at 7.30 eV.", "The cells' own indices are 1.743, 1.748, 1.759, 1.753, and those cells' mean density is 3.759 g/cm³."]}, "run_times": ["melt and quench on the learned potential PET-MAD-S 1.6 (with VASP's single points, to correct its pressure), 6 runs (98 to 103 atoms): 3,946 to 10,079 s each on 4 vCPUs (AMD EPYC, Intel Xeon).", "r²SCAN+rVV10 relaxation in VASP, 6 runs (98 to 103 atoms): 182 to 971 s each on 16 vCPUs (AMD EPYC, Intel Xeon).", "r²SCAN response to a field in VASP, 4 runs (98 to 103 atoms): 651 to 2,184 s each on 16 vCPUs (AMD EPYC, Intel Xeon).", "r²SCAN+rVV10 force constants in VASP, 4 runs (98 to 103 atoms): 382 to 686 s each on 16 vCPUs (AMD EPYC, Intel Xeon).", "r²SCAN+rVV10 elastic constants in VASP, 6 runs (98 to 103 atoms): 591 to 958 s each on 16 vCPUs (AMD EPYC, Intel Xeon).", "HSE06 levels in VASP, 4 runs (98 to 103 atoms): 174 to 217 s each on 16 vCPUs (AMD EPYC, Intel Xeon).", "r²SCAN optical spectrum in VASP, 4 runs (98 to 103 atoms): 581 to 638 s each on 16 vCPUs (AMD EPYC, Intel Xeon)."]}